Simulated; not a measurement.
{"material": "amorphous La₅₅Si₃₅Ti₁₀ oxide", "family": "silicate, aluminate and oxynitride glasses", "design": {"Al": 0, "Mg": 0, "Sr": 0, "La": 55, "Y": 0, "Sc": 0, "Ta": 0, "Ti": 10, "nitrogen": 0}, "nominal_atomic_percent": {"La": 20.18, "Si": 12.84, "Ti": 3.67, "O": 63.3}, "method": "A learned potential (a NEP fitted to r²SCAN) cooled 16 melts of about 400 atoms from 3510 K at 7 K/ps in LAMMPS. Anions were kept from pairing in the melts, and any percentage of N in the name is of the anions. The densities and neighbours are the potential's, at 300 K, over the 16 that stayed amorphous. The mean coordination counts the anions around a cation, which lie within 3.2 Å of La, 2.1 Å of Si and 2.55 Å of Ti. The neighbours are counted in the same way. The rest are means over small cells, which the potential quenched faster. r²SCAN in the DFT code relaxed the atoms without spin, in a cell whose volume the potential had set, and HSE06 was run on the result. A gap lies between a cell's highest filled and lowest empty levels at Γ, so tail and defect states count. The formation energy is from the elements' crystals and O₂ and N₂ molecules, with no correction. The quench is many orders of magnitude faster than any real melt's, and the glass has no hydrogen or pores, so a deposited film may be denser or lighter. This composition may crystallise or unmix when it is really melted.", "check_against_measurements": {"summary": "This method's density was compared with 56 measurements on bulk silicate, aluminate and oxynitride glasses, of which 23 were new after the potential's last refit. It was 4% low on average and 11% low at worst, in the only glass with Ta, and a change between two glasses was off by 3.7% (root mean square). Only one glass had Ti, and every one with nitrogen also had Mg, Sr, Sc, Y or La. The number density is the same quantity over the known mean mass, so it has the same errors. No deposited film was compared, and nor was any gap, formation energy or coordination number.", "properties": {"density": {"bar": "met", "least_change_taken_as_resolved": "8%"}, "number density": {"bar": "met", "least_change_taken_as_resolved": "8%"}}}, "density_g_per_cm3": {"mean": 4.899, "standard_error": 0.007}, "atoms_per_nm3": {"mean": 67.79, "standard_error": 0.104}, "mean_coordination": {"mean": 6.014, "standard_error": 0.009}, "formation_energy_ev_per_atom": {"mean": -3.436, "standard_error": 0.004}, "r2scan_gap_ev": {"mean": 3.815, "standard_error": 0.087}, "hse06_gap_ev": {"mean": 5.09, "standard_error": 0.098}, "each_glass_density_g_per_cm3": [4.932, 4.908, 4.927, 4.891, 4.898, 4.871, 4.817, 4.885, 4.898, 4.902, 4.926, 4.917, 4.876, 4.912, 4.9, 4.927], "neighbours": {"La": {"O": {"number": 7.449, "distance_angstrom": 2.575}}, "Si": {"O": {"number": 4.0, "distance_angstrom": 1.638}}, "Ti": {"O": {"number": 5.179, "distance_angstrom": 1.948}}}, "small_cells": {"asked": 6, "relaxed": 6, "with_hse06": 6, "whose_relaxation_ended_early": 0, "with_crystalline_order": 0}, "run_times": ["a learned potential's quench at 7 K/ps in LAMMPS, 4 melts to a run, 4 runs (398 to 403 atoms): 2,834 to 3,380 s each on 4 vCPUs (AMD EPYC, Intel Xeon).", "a learned potential's quench of 6 small cells in LAMMPS (79 atoms): 207 s on 4 vCPUs (AMD EPYC).", "r²SCAN relaxation, 6 runs (79 to 82 atoms): 39 to 89 s each on 16 vCPUs (AMD EPYC, Intel Xeon).", "r²SCAN single point, 6 runs (79 to 82 atoms): 6 to 29 s each on 16 vCPUs (AMD EPYC, Intel Xeon).", "HSE06 single point, 6 runs (79 to 82 atoms): 14 to 40 s each on 16 vCPUs (AMD EPYC, Intel Xeon)."]}